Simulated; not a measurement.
{"formula": "LaY6Ni3", "space_group": "Cmc2_1", "property": "plasma frequency and Fermi velocity", "method": {"name": "r²SCAN", "program": "The DFT code and BoltzTraP2 26.3.1", "known_error": "In our tests on 28 metals, its plasma frequencies missed the measured ones by 13% in the median and were mostly too high, most of all in the magnets Fe and FeSn, at 1.7 and 2.6 times the measured."}, "notes": ["BoltzTraP2 interpolated the bands from 1296 irreducible k-points. The sums over the Fermi surface are at 300 K, without spin–orbit coupling. The plasma frequency is Drude's, unscreened. All electrons are taken to have one mean free path λ, which isn't calculated. Correlations that make electrons heavier are left out.", "These are the figures of the magnetic order that is given, and can change much with that order."], "caution": "The crystal's structure or ground state is in some doubt; see the notes after the results.", "structure": {"cell": {"a": 11.024, "b": 13.164, "c": 7.088}, "sites": [["La", "4a", 0, 0.1806, 0], ["Y", "4a", 0, 0.2765, 0.4458], ["Y", "4a", 0, 0.4719, 0.1025], ["Y", "8b", 0.17, 0.0396, 0.6094], ["Y", "8b", 0.2233, 0.3104, 0.7577], ["Ni", "4a", 0, 0.0843, 0.3137], ["Ni", "8b", 0.1938, 0.3918, 0.3892]], "relaxed_in": "r²SCAN", "starting_structure": "a calculated one from the Alexandria database"}, "values": {"plasma_frequency_eV": 1.03, "rms_fermi_velocity_1e5_m_per_s": 1.12, "resistivity_times_mean_free_path_1e-16_ohm_m2": 57.5, "lowest_plasma_frequency_eV": 0.93, "highest_plasma_frequency_eV": 1.12, "resistivity_times_mean_free_path_along_best_axis_1e-16_ohm_m2": 53.4, "resistivity_times_mean_free_path_along_worst_axis_1e-16_ohm_m2": 65.3, "spin_polarisation_of_current_percent": 3}, "ground_state": {"method": "r²SCAN", "program": "dft", "energy_above_hull_meV_per_atom": 53, "magnetic_order": "ferromagnetic", "kind_of_order_is_decided_in_this_method": false}, "notes_on_the_results": {"notes": ["The plasma frequency is 1.12 eV along b, 1.03 along a and 0.93 along c, with a root mean square of 1.03.", "The resistivity times λ is 53.4 × 10⁻¹⁶ Ω m² along b, 55.1 along a and 65.3 along c, with a harmonic mean of 57.5.", "The mean plasma frequency is 0.74 eV for the majority spin and 0.72 eV for the minority spin, which add in squares. In these sums the two spins have 0.35 and 0.48 states per eV and atom, with root-mean-square velocities of 1.23 and 1.02 × 10⁵ m/s. With one relaxation time, the current's spin polarisation is 3%, in favour of the majority spin.", "The remaining notes are on the crystal's structure and ground state.", "DFT often gives a metal weak moments that the real one lacks, so this one's may not be real."]}, "run_times": {"this_property": ["r²SCAN single point with band energies, 13 runs (20 atoms, 180 k-points, spin-polarised): from 3.6 min (bands at 39 k-points) to 9.0 min (bands at 320 k-points) on 16 vCPUs (Intel Xeon), summing to 83 min.", "BoltzTraP2, band interpolation and Boltzmann transport, 5 runs (20 atoms, 21 bands): from 3 s (39 irreducible k-points) to 14 s (1,296 irreducible k-points) on 4 vCPUs (AMD EPYC), summing to 30 s.", "Together these used 22 vCPU-hours."]}}